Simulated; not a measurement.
{"subject": "Segregation of Ru in place of Al to the coincidence interface of NiAl(110) with O-terminated α-quartz SiO2(0001)", "series": ["Guests in place of Al at the coincidence interface of NiAl(110) with O-terminated α-quartz SiO2(0001), in which the guest changes", "Ru in place of Al at the interfaces of NiAl (CsCl type), in which the other material or the faces that meet changes"], "method": "Plane-wave PAW r²SCAN, at a cutoff of 540 eV, with no spin–orbit coupling, zero-point energy or entropy. The periodic cell has 320 sites and one guest for every 1.74 nm² of the interface, 8.6 Å from its images. Its size is fixed, and its second interface, whose atoms are held, is 12.1 Å away across the NiAl. The learned potential PET-MAD proposed forms at the interface from 118 starts. r²SCAN relaxed 10 of those forms, mostly the likeliest to be lowest. The perfect crystal, in a cell of 128 sites, was searched likewise. Throughout, the perfect crystal included, the guest replaces one Al atom. It may prefer another sort of site, which isn't compared here. A guest beside a vacancy wasn't tried, and a large one may lie lower there. Nor was it tried on the sites of the SiO2 or inside that, where it may lie lower. Relaxations ran to 0.015 eV/Å, looser than the program's default, on 2 k-points with a Gaussian smearing of 0.25 eV. Each energy is a single point on 14 k-points, at a smearing of 0.15 eV, with a search for lower electronic states, extrapolated to no smearing. In those the program solves a few k-points and interpolates to the rest, which isn't its default, and the search's trials take a coarser mesh. The other cells' meshes are about as dense. The other methods are such single points on r²SCAN's lowest structures, scaled to their own volume of NiAl: PBEsol (510 eV, lengths × 0.9993) and RPBE (510 eV, lengths × 1.0186). Neighbours are an element's atoms up to 1.25 times as far as its nearest. A segregation energy is a form's energy less that of the guest's lowest form in the perfect crystal, so a negative one means that the interface binds it. Whether the guest would dissolve or precipitate isn't tested.", "known_errors": "In our tests on 6 cases at interfaces, twice the area moved the lowest segregation energy by 0.04 eV on average (8% of the mean size, and at most 0.11 eV), and the change in the work of separation by 0.07 eV on average (8% of the mean size, and at most 0.18 eV). Harder searches on other potentials found a form over 0.05 eV lower, in the bulk or at the interface, in none of 20 random cases, and on the faces in 4 of 20. None of those tests had a compound wire or SiO2. ", "lab_check": "Too few measurements could be compared to pass or fail our segregation energies at interfaces. Against the only one, a loosely measured enthalpy at Al's interface with Al₂O₃, r²SCAN bound the guest too weakly, by 57% of the measured size.", "clean_interface": {"method": "r²SCAN", "surface_cells_of_wire_and_partner": [15, 8], "angle_between_their_shortest_lattice_vectors_deg": 30.0, "wire_strain_percent": 0, "partner_principal_strains_percent": [2.9, 0.8], "wire_thickness_A": 12.1, "partner_thickness_A": 10.9, "wire_atoms_in_a_full_layer": 30, "wire_atoms_added_at_the_interface": 4, "wires_outer_layers": [{"atoms": 5, "spacing_from_the_partners_first_layer_A": 0.46}, {"atoms": 29, "spacing_from_the_partners_first_layer_A": 2.39}], "pairs_across_the_interface": {"Al-O": {"shortest_A": 1.72, "within_2.24_A": {"pairs_per_nm2": 14.4, "mean_A": 1.88}}, "Al-Si": {"shortest_A": 2.82}, "Ni-O": {"shortest_A": 2.18, "within_2.28_A": {"pairs_per_nm2": 1.1, "mean_A": 2.21}}, "Ni-Si": {"shortest_A": 3.21}}, "work_of_separation_J_m2": 5.68, "parted_face": "The faces keep the interface's own arrangement or number of atoms, so they aren't both perfect.", "work_of_adhesion_against_a_perfect_face_J_m2": 5.0, "work_of_parting_one_layer_within_the_wire_J_m2": 3.37, "bonds_that_the_partners_bare_face_formed_A": {"O-O": [1.44, 1.61, 1.61, 1.61, 1.61, 1.62, 1.62]}, "partner": "Every layer of it has distorted, by 0.31 to 1.19 Å.", "found_by": "learned potentials' searches over translations and the number of the wire's formula units, with the lowest forms relaxed in r²SCAN. The orientation and termination were chosen, and the interface was kept sharp.", "antisites": "The clean interface already has Ni on sites of the crystal's Al (1.3 to 1.6 Å from the plane). Sites here are named by their atoms in the clean cell. So a guest or vacancy in such an atom's place is really on the other sublattice, and its binding includes that antisite's removal, while the other element in its place restores the crystal's order."}, "in_the_perfect_crystal": [{"form": "in place of Al", "r²SCAN": {"site_without_the_guest": {"neighbours": "8 Ni at a mean 2.48 Å and 6 Al at a mean 2.86 Å", "Voronoi_volume_A3": 11.7}, "guest_to_neighbours_A": {"Ni": [2.56, 2.56, 2.56, 2.56, 2.56, 2.56, 2.56, 2.56], "Al": [2.78, 2.78, 2.78, 2.79, 2.79, 2.79]}, "guest_Voronoi_volume_A3": 12.3, "largest_move_of_the_host_A": 0.08, "guest_Bader_charge_e": -0.86, "guest_Hirshfeld_moment_muB": 0.0}, "PBEsol": {"guest_Hirshfeld_moment_muB": 0.0}, "RPBE": {"guest_Hirshfeld_moment_muB": 0.0}}], "at_the_interface": [{"form": "in place of Al, 3.5 Å from the plane", "such_places_per_nm2": 0.57, "r²SCAN": {"site_without_the_guest": {"neighbours": "8 Ni at a mean 2.45 Å and 6 Al at a mean 2.92 Å", "Voronoi_volume_A3": 11.5}, "guest_to_neighbours_A": {"Ni": [2.38, 2.48, 2.52, 2.55, 2.56, 2.57, 2.58, 2.59], "Al": [2.61, 2.64, 2.71, 2.92, 2.97, 3.15]}, "guest_Voronoi_volume_A3": 12.0, "largest_move_of_the_host_A": 0.38, "guest_Bader_charge_e": -0.94, "guest_Hirshfeld_moment_muB": 0.0, "segregation_energy_eV": -0.28}, "PBEsol": {"guest_Hirshfeld_moment_muB": 0.0}, "RPBE": {"guest_Hirshfeld_moment_muB": 0.0}}, {"form": "in place of Al, 3.3 Å from the plane", "such_places_per_nm2": 0.57, "r²SCAN": {"site_without_the_guest": {"neighbours": "8 Ni at a mean 2.49 Å and 5 Al at a mean 2.94 Å", "Voronoi_volume_A3": 13.0}, "guest_to_neighbours_A": {"Ni": [2.39, 2.46, 2.53, 2.58, 2.59, 2.61, 2.62, 2.63], "Al": [2.64, 2.65, 2.9, 2.93, 2.99]}, "guest_Voronoi_volume_A3": 12.9, "largest_move_of_the_host_A": 0.52, "guest_Bader_charge_e": -0.72, "guest_Hirshfeld_moment_muB": 0.0, "segregation_energy_eV": -0.22}}, {"form": "in place of Al, 3.3 Å from the plane", "such_places_per_nm2": 0.57, "r²SCAN": {"site_without_the_guest": {"neighbours": "9 Ni at a mean 2.50 Å and 5 Al at a mean 2.87 Å", "Voronoi_volume_A3": 11.5}, "guest_to_neighbours_A": {"Ni": [2.41, 2.45, 2.56, 2.58, 2.58, 2.58, 2.59, 2.62, 2.63], "Al": [2.68, 2.77, 2.82, 2.89, 2.97]}, "guest_Voronoi_volume_A3": 12.1, "largest_move_of_the_host_A": 0.45, "guest_Bader_charge_e": -0.62, "guest_Hirshfeld_moment_muB": 0.73, "segregation_energy_eV": -0.19}}, {"form": "in place of Al, 3.3 Å from the plane", "such_places_per_nm2": 0.57, "r²SCAN": {"site_without_the_guest": {"neighbours": "7 Ni at a mean 2.45 Å and 6 Al at a mean 2.90 Å", "Voronoi_volume_A3": 12.8}, "guest_to_neighbours_A": {"Ni": [2.43, 2.51, 2.54, 2.55, 2.59, 2.63, 2.63], "Al": [2.57, 2.7, 2.72, 2.74, 2.91, 3.06]}, "guest_Voronoi_volume_A3": 12.9, "largest_move_of_the_host_A": 0.35, "guest_Bader_charge_e": -1.15, "guest_Hirshfeld_moment_muB": 0.0, "segregation_energy_eV": -0.15}}, {"form": "in place of Al, 3.5 Å from the plane", "such_places_per_nm2": 0.57, "r²SCAN": {"site_without_the_guest": {"neighbours": "8 Ni at a mean 2.46 Å and 6 Al at a mean 2.90 Å", "Voronoi_volume_A3": 11.5}, "guest_to_neighbours_A": {"Ni": [2.42, 2.46, 2.52, 2.57, 2.57, 2.58, 2.58, 2.61], "Al": [2.59, 2.61, 2.68, 2.9, 3.02, 3.15]}, "guest_Voronoi_volume_A3": 12.0, "largest_move_of_the_host_A": 0.17, "guest_Bader_charge_e": -1.02, "guest_Hirshfeld_moment_muB": 0.0, "segregation_energy_eV": -0.15}}, {"form": "in place of Al, 3.3 Å from the plane", "such_places_per_nm2": 0.57, "r²SCAN": {"site_without_the_guest": {"neighbours": "8 Ni at a mean 2.44 Å and 6 Al at a mean 2.92 Å", "Voronoi_volume_A3": 11.5}, "guest_to_neighbours_A": {"Ni": [2.35, 2.45, 2.52, 2.54, 2.55, 2.55, 2.66, 2.67], "Al": [2.72, 2.76, 2.82, 2.87, 2.96, 3.1]}, "guest_Voronoi_volume_A3": 12.3, "largest_move_of_the_host_A": 0.27, "guest_Bader_charge_e": -0.65, "guest_Hirshfeld_moment_muB": 0.85, "segregation_energy_eV": -0.15}}, {"form": "in place of Al, 1.3 Å from the plane (the roomiest site)", "such_places_per_nm2": 0.57, "r²SCAN": {"site_without_the_guest": {"neighbours": "7 Ni at a mean 2.51 Å, 4 Al at a mean 2.99 Å and 2 O at a mean 3.17 Å", "Voronoi_volume_A3": 15.5}, "guest_to_neighbours_A": {"Ni": [2.45, 2.48, 2.48, 2.5, 2.52, 2.54, 2.64], "Al": [2.88, 2.9, 2.9, 3.18], "O": [3.08, 3.26]}, "guest_Voronoi_volume_A3": 15.5, "largest_move_of_the_host_A": 0.15, "guest_Bader_charge_e": -0.19, "guest_Hirshfeld_moment_muB": 1.3, "segregation_energy_eV": 0.16}}], "lowest_form": {"segregation_energy_eV": {"r²SCAN": -0.28, "PBEsol": -0.17, "RPBE": -0.28}, "agreement": "The methods agree on the sign. In r²SCAN, PBEsol and RPBE the interface binds the guest. They span 0.11 eV, or 39% of the largest."}, "cohesion": {"method": "The cell is parted between its two materials by 13 Å of vacuum, with a dipole correction, and relaxed. The change in the work of separation is the guest's energy on the faces less that in its lowest form at the interface (Rice and Wang's measure), so a positive one strengthens it and a negative one embrittles it. This is ideal brittle parting, with no plasticity, and it matters only as far as the guest gathers there. r²SCAN relaxed 4 of the potential's forms on the faces. The two materials stay joined at the cell's second interface.", "lab_check": "This sort missed its lab check, of the sign of a guest's effect on adhesion. With the guest in the lowest form that counted on either face, r²SCAN (in some cases r²SCAN+rVV10) had the right sign in 12 of 13 cases where it lowers a measured adhesion, and in 6 of 11 where it raises one (3 of 11 before we found values on oxides' faces unsound, and stopped counting them). With the guest kept on the wire's face those were 9 of 13 and 9 of 11. Most of the measurements are loose, and a bare face can be far more reactive than a real one.", "doubts": ["The bare oxygen-rich face is far more reactive than a real one, and the lowest way of pairing its oxygens wasn't searched for.", "Some of these results are doubtful; see the notes after them."], "with_the_guest_on_the_face_of_the_wire": {"form": "in place of Al, 1.7 Å beneath the outermost plane of the face of NiAl", "r²SCAN": {"site_without_the_guest": {"neighbours": "6 Ni at a mean 2.50 Å and 6 Al at a mean 2.90 Å", "Voronoi_volume_A3": 16.2}, "guest_to_neighbours_A": {"Al": [2.35, 2.44, 2.75, 2.79, 2.86, 2.93], "Ni": [2.59, 2.6, 2.6, 2.63, 2.69, 2.77]}, "guest_Voronoi_volume_A3": 14.2, "largest_move_of_the_host_A": 0.58, "guest_Bader_charge_e": -1.4, "guest_Hirshfeld_moment_muB": 0.0, "change_in_work_function_eV": -0.08, "segregation_energy_eV": -1.32}, "PBEsol": {"guest_Hirshfeld_moment_muB": 0.0}, "RPBE": {"guest_Hirshfeld_moment_muB": 0.0}, "change_in_work_of_separation_eV_per_guest": {"r²SCAN": -1.04, "PBEsol": -1.03, "RPBE": -0.9}, "at_this_coverage": {"r²SCAN": {"J_m2": -0.1, "percent_of_the_clean_work": -1.7}}, "agreement": "The methods agree on the sign. In r²SCAN, PBEsol and RPBE it lowers the work of this parting, which may not be the easiest. They span 0.14 eV, or 13% of the largest."}, "with_the_guest_on_the_face_of_the_other_material": "No value is given. That parting may be the easier one.", "notes_on_the_results": {"doubts": ["In r²SCAN, PBEsol and RPBE, on the faces, the cell without the guest is magnetic, and the guest can change its moments.", "The clean NiAl parts more easily within itself, so this isn't where the joint would break, and its own atoms may also gain by staying on the other face.", "So its faces are metastable, and the value of a guest that disturbs them is unsure by up to about 1.0 eV."]}}, "structure": {"about": "The lowest form at the interface, relaxed in r²SCAN, in Å, from the guest outwards. The interface is normal to z.", "cell": [[8.591, 0.0, 0.0], [0.0, 20.248, 0.0], [-0.206, -1.118, 22.998]], "atoms": "Ru 0.00 0.00 0.00; Ni 1.57 -0.05 1.79; Ni -1.41 0.03 2.05; Ni 1.45 -2.06 0.13; Ni -1.27 -2.15 0.49; Ni -1.44 2.09 0.32; Ni 1.60 2.01 0.05; Ni -1.38 -0.04 -2.18; Ni 1.60 -0.03 -2.04; Al -2.61 -0.05 -0.03; Al 0.06 1.92 -1.81; Al 0.07 -2.00 -1.83; Al 0.24 1.96 2.15; Al 2.97 -0.06 -0.04; Al 0.26 -1.96 2.45; Al -2.76 1.99 -1.86; Al -2.69 -2.08 -1.91; Al 0.09 4.01 0.14; Al 0.14 -0.07 -4.04; Al 3.00 1.99 -1.92; Al 2.98 -2.08 -1.90; Ni 3.05 -1.98 1.91; Al 0.16 -4.10 0.27; Ni 2.89 1.94 2.21; Al -2.83 -1.92 2.39; Al -2.99 2.06 2.42; Ni -4.04 -2.04 0.08; Ni -4.18 0.02 1.80; Ni -1.36 1.98 -3.89; Ni -4.14 -0.07 -1.99; Ni -1.37 4.01 -1.80; Ni -4.17 1.98 0.14; Ni 1.53 1.98 -3.89; Ni -1.27 -4.10 -1.82; Al -1.74 0.57 4.29; Ni 1.53 4.03 -1.84; Ni -1.29 -2.09 -3.99; Ni 1.54 -4.07 -1.79; Ni -1.24 4.06 2.09; Ni 1.57 -2.07 -3.96; Al 2.94 -0.24 3.72; Ni 1.54 4.05 2.00; O 1.47 -0.64 4.61; Al -2.68 -4.09 0.22; Ni -1.25 -4.20 2.19; Al -2.78 4.04 0.27; Al -2.80 -0.07 -4.08; O 0.09 -3.28 3.71; Al 2.92 -3.99 0.29; Al 3.00 3.99 0.15; Al 2.99 -0.04 -4.02; O -0.31 1.33 4.93; Al 0.08 3.99 -3.82; O -2.82 2.01 4.35; O -2.92 -2.52 4.05; Al 0.17 -4.08 -3.86; Si 0.90 0.50 5.56; Al 2.48 3.36 4.09; Ni -4.15 4.02 -1.81; Ni -4.18 1.99 -3.92; Ni -4.17 -4.07 -1.77; Ni -4.15 -4.01 2.02; Ni -4.19 -2.09 -3.96; O -2.11 -0.67 5.74; Al 0.07 1.97 -5.84; Ni -1.32 -0.08 -6.07; Ni 1.49 6.04 0.17; Ni -1.33 6.07 0.34; Al -2.77 4.01 -3.88; Ni -1.26 -6.10 0.32; Al -2.76 -4.09 -3.84; Al 0.07 6.04 -1.79; Al 2.98 4.02 -3.86; Ni -4.30 4.09 2.14; Ni 1.58 -6.12 0.32; Ni 1.62 -0.05 -6.14; Al 0.15 -6.11 -1.73; Al 0.12 -2.10 -6.01; Al 2.98 -4.09 -3.90; O 2.14 1.56 5.85; Si 0.88 -4.31 4.71; O 4.12 -0.50 4.97; Si -3.47 -1.69 5.29; Al 0.19 6.11 2.53; Al 0.20 -6.21 2.41; O 1.33 4.10 5.16; O 1.51 -5.47 3.68; Al -2.78 1.99 -5.92; Al -2.75 6.06 -1.75; O 2.05 -3.55 5.54; Al 2.94 2.03 -5.90; Al -2.75 -6.10 -1.71; Al -2.72 -2.11 -5.99; O 0.30 -0.21 6.91; Al 3.01 6.03 -1.79; Al 2.99 -6.07 -1.70; Al 3.00 -2.08 -5.98; Al 2.92 6.06 2.11; Al -2.75 -6.08 2.38; Al -2.67 6.02 2.66; Si -3.42 3.07 5.47; Ni -1.33 3.96 -5.89; Ni -1.37 6.03 -3.78; Al 2.98 -6.08 2.62; Ni -1.28 -6.11 -3.71; Ni 1.53 6.02 -3.79; Ni -1.29 -4.13 -5.85; Ni 1.51 4.02 -5.88; Si -1.25 -0.53 7.19; Ni -4.10 6.06 0.29; Ni 1.61 -6.12 -3.73; O 4.00 3.89 4.79; Ni -4.24 -6.04 0.40; Ni 4.32 -0.03 -6.19; Ni 1.64 -4.11 -6.12; O -2.29 4.07 6.02; O -0.11 -5.12 5.75; O 0.58 6.55 4.31; Si 0.94 5.57 5.56; Si 3.08 1.78 7.17; Al 0.16 -0.04 -8.06; O -4.10 -2.70 6.40; Al 0.10 8.08 0.19; Ni 1.36 2.07 -7.72; Ni -1.29 2.04 -7.76; O -4.02 2.20 6.72; Al 0.14 -8.14 0.24; Si 3.02 -3.27 6.82; O -1.49 -1.96 7.81; O -2.42 6.59 4.37; Ni -4.15 6.04 -3.85; Al 0.06 6.00 -5.71; Ni -4.22 -6.09 -3.73; O -1.87 0.67 8.06; Ni 1.57 -2.21 -7.87; Ni -1.36 -1.97 -7.98; Ni -4.22 4.06 -5.95; Ni 1.55 8.04 -1.80; Al 0.22 -6.15 -5.70; Ni -1.31 -8.11 -1.73; Ni -1.34 8.10 -1.78; Ni -4.22 -4.10 -6.04; Ni -1.28 8.09 2.07; Ni 1.58 -8.14 -1.73; O 2.40 -2.18 7.85; Ni -1.33 -8.12 2.10; O -0.80 3.13 7.90; Ni 1.61 8.14 2.01; Al -2.78 0.05 -8.08; O -4.02 -6.55 3.74; O 3.08 0.40 7.99; Al -2.77 -8.12 0.25; Ni 1.62 -8.17 2.08; Al -2.77 8.13 0.27; Al 3.03 8.07 0.15; Si -1.33 4.50 7.24; Al 3.02 -8.11 0.22; O -0.15 5.50 6.74; O -2.66 -5.89 5.87; Al -2.77 -6.12 -5.64; Al 2.96 0.19 -8.34; Al 2.95 6.07 -5.75; O 2.39 2.96 8.03; Al -2.69 6.06 -5.93; Si -1.30 -5.68 6.73; Al 0.11 8.06 -3.79; Al 0.16 -8.14 -3.75; Al 0.04 -4.17 -7.96; Al 2.99 -6.13 -5.88; Al -0.02 4.20 -7.98; Ni -4.07 -2.07 -7.87; O 2.24 6.55 5.99; Ni 4.35 2.22 -7.77; Al 2.20 7.79 4.33; Si -1.32 1.96 8.88; O -1.56 -4.58 7.89; Ni -4.16 8.07 -1.81; Si 2.71 -0.93 8.82; Ni -4.18 -8.12 -1.77; Al -2.74 8.06 -3.81; Ni -4.24 8.04 2.19; Al -2.73 4.13 -7.94; Al -2.77 -8.13 -3.74; Al -2.66 -4.25 -7.96; Al 2.98 8.05 -3.85; O 3.16 -4.69 7.58; Ni -4.20 -8.21 2.14; Al 3.01 -8.14 -3.79; Si -1.51 -3.24 8.77; Al 2.80 4.18 -8.04; Si -3.51 -7.12 5.23; O -0.50 -0.81 -9.61; O -2.12 1.10 -9.45; Ni -1.30 -6.22 -7.42; Si -3.31 7.59 5.24; O 1.38 -0.70 9.73; O 2.38 -1.04 -9.51; O -0.04 1.54 9.76; Ni 1.45 6.18 -7.58; O 4.01 7.99 4.35; Al 3.03 -4.40 -8.39; Ni -1.36 -8.11 -5.64; Ni -1.29 8.11 -5.77; Ni 1.32 -6.25 -7.81; Ni 1.44 8.08 -5.89; Ni 1.67 -8.13 -5.76; O -0.16 -3.13 9.65; O -2.08 5.38 8.37; O -1.39 -3.91 -9.31; O -2.60 -8.43 5.14; Ni -1.27 -10.13 0.18; Ni 1.55 10.09 0.20; Ni -0.92 6.67 -7.69; Al 0.14 10.09 -1.80; O 3.56 1.45 -9.52; Si 2.63 4.20 9.01; O 3.75 -7.45 6.04; O 3.17 5.48 8.18; O -1.02 -7.09 7.49; O -2.55 2.49 9.76; O -3.86 7.00 6.66; O -1.43 4.50 -9.29; Al 0.08 -10.14 2.47; Si 3.25 6.79 7.27; O -2.85 -3.17 9.68; O 1.36 -8.59 6.04; O 4.04 -1.18 9.71; Ni -3.92 -6.25 -7.62; Si -1.16 0.36 -10.55; Al -2.75 10.11 -1.80; Ni 4.25 6.00 -7.67; Al 2.98 10.08 -1.82; Si 0.83 0.52 10.65; Ni -2.73 -10.19 2.10; O 3.71 -3.24 -9.57; Si 2.67 -5.74 8.70; O 1.92 9.23 5.22; Ni -4.09 8.06 -5.89; O 1.21 4.59 9.70; O -0.30 -9.89 4.34; Al 3.03 -10.15 2.27; O 2.63 3.93 -9.76; Ni -1.26 10.10 -3.79; O 1.34 -5.23 9.45; Ni 1.56 10.07 -3.87; Ni -4.16 -8.18 -5.90; Al -2.12 -9.83 4.26; Ni -4.21 10.12 0.17; O -2.44 9.01 5.74; O 2.23 -7.16 8.08; Si 2.65 -8.21 6.94; O 0.11 1.20 -11.11; Si 3.20 -2.02 -10.51; Ni 0.11 -8.30 -7.52; Si 0.80 -4.12 10.49; Si -3.48 -1.99 10.60; Si 3.30 2.70 -10.54; O -2.23 -1.12 11.13; O 3.73 3.81 10.10; O 2.57 -5.66 -9.60; O 2.16 1.23 11.20; Si 0.76 -10.02 5.60; Si -1.82 6.77 9.15; Ni -4.20 10.06 -3.85; O -1.66 8.05 8.17; Al 3.02 8.13 -7.77; Al 0.14 10.14 -5.90; Al -0.49 -7.00 -9.42; O 2.77 8.09 8.08; O -0.08 9.59 6.82; Al -2.51 -8.27 -8.01; Si -1.13 -4.53 -10.84; Si -3.58 3.14 10.80; Al 2.93 -8.30 -7.93; O -4.02 -1.39 -11.08; O 2.07 -3.44 11.20; Al -2.68 10.11 -5.69; Si -1.61 9.34 7.21; O 0.07 -3.62 -11.37; Si -1.50 5.76 -10.35; Al 0.44 8.52 -8.36; Al -2.95 7.97 -8.41; Si -1.51 -8.18 8.60; Al 2.95 10.06 -5.87; O -1.84 7.10 -9.53; O 3.88 -5.91 9.74; O -0.47 6.62 10.07; Si 0.55 5.57 10.79; O -3.84 3.12 -11.16; O -0.64 -6.04 -10.82; O -2.68 -7.58 9.54; Ni -1.49 9.80 -7.65; O -0.08 5.85 -11.11; O -2.12 -9.54 7.89; O 4.02 7.38 -9.38; O -3.16 7.03 10.02; O 3.24 -9.56 7.62; O -0.22 -8.59 9.48; O -2.69 -5.57 11.29; O 2.04 8.82 -9.24; O -2.66 5.47 -11.42; O -1.68 -8.35 -9.75; Si 3.08 -6.88 -10.57; Si -3.59 -6.71 10.56; O 3.24 -8.19 -9.66; Ni -3.97 10.04 -7.57; Si 3.00 9.55 8.74; O -0.52 9.53 -9.50; Si 2.98 8.16 -10.42; O -4.11 -6.52 -11.33; O 2.00 7.41 -11.45; Si 0.81 -9.30 10.49; O 1.76 -8.24 11.25; Si -3.69 8.39 10.73; O -4.26 9.45 9.66; O 1.71 -10.35 9.64; O 0.20 -9.04 -11.39; O -2.40 8.98 11.47; Si -1.04 10.62 -10.55; O 3.89 9.18 -11.25"}, "run_times": ["relaxations with the learned potential PET-MAD, which propose the guest's sites, 3 runs (128 to 320 atoms): 64 to 2,799 s each on 16 vCPUs (AMD EPYC, Intel Xeon).", "r²SCAN relaxation, 2 runs (128 atoms): 140 to 336 s each on 8 vCPUs (AMD EPYC, AMD EPYC 9755).", "r²SCAN single point, with a search for lower electronic states, in the DFT code, 13 runs (128 to 320 atoms): 41 to 441 s each on one H100.", "r²SCAN single point, with a search for lower electronic states, in the DFT code (128 atoms): 466 s on 16 vCPUs (AMD EPYC).", "PBEsol stresses of the perfect crystal, for its lattice, in the DFT code (2 atoms): 5 s on 16 vCPUs (AMD EPYC).", "PBEsol single point, with a search for lower electronic states, in the DFT code (128 atoms): 176 s on 16 vCPUs (AMD EPYC).", "PBEsol single point, with a search for lower electronic states, in the DFT code, 3 runs (128 to 320 atoms): 19 to 124 s each on one H200.", "RPBE stresses of the perfect crystal, for its lattice, in the DFT code (2 atoms): 7 s on 16 vCPUs (AMD EPYC).", "RPBE single point, with a search for lower electronic states, in the DFT code (128 atoms): 561 s on 16 vCPUs (Intel Xeon Platinum 8259CL).", "RPBE single point, with a search for lower electronic states, in the DFT code, 4 runs (128 to 320 atoms): 23 to 155 s each on one H100.", "r²SCAN relaxation, 2 runs (320 atoms): 22 to 61 s each on one H200.", "r²SCAN relaxation, 13 runs (320 atoms): 349 to 1,147 s each on 16 vCPUs (AMD EPYC, Intel Xeon, Intel Xeon 6975P-C, Intel Xeon Platinum 8488C).", "r²SCAN single point, with a search for lower electronic states, in the DFT code, 2 runs (320 atoms): 98 to 514 s each on one H200.", "r²SCAN relaxation, 10 runs (320 atoms): 39 to 93 s each on one H100.", "PBEsol single point, with a search for lower electronic states, in the DFT code, 3 runs (320 atoms): 42 to 135 s each on one H100.", "RPBE single point, with a search for lower electronic states, in the DFT code, 2 runs (320 atoms): 40 to 150 s each on one H200."]}